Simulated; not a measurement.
{"material": "amorphous SiO₂/largely crystalline HfO₂ with an oxide layer of 50% Ce and 50% Y", "family": "dipole layers between amorphous silica and largely crystalline hafnia", "design": {"dopant": "Y", "codopant": "Ce", "share": 50}, "added_cations_1e14_per_cm2": {"Ce": 3.63, "Y": 3.63}, "method": "Learned potentials made this structure. NEP89 quenched the two films, and PET-MAD relaxed them, and then, with every mass set to 25 u, melted the middle of the stack at 5000 K, held it at 3200 K for 4.5 ps, cooled it to 1400 K in 9 ps and then to 100 K, and relaxed it. r²SCAN at 500 eV (PAW, Γ point, dipole correction) then relaxed it for up to 12 steps, towards 0.12 eV/Å. Atoms tagged 0 stayed where the potentials put them, and those tagged 2 moved as one body. The undoped stacks' and crystalline oxides' values were calculated beforehand in the DFT code, with the same PAW files. A threshold shift is the vacuum step of a blank, which is the same stack with a layer of HfO₂, less this stack's.", "check_against_measurements": "This method missed its check: for six elements, differences between mean shifts were 0.32 V off, where 0.25 was allowed and predicting no change gives 0.44. That supports a large change's direction, and not its size. The other quantities are unchecked. No measured shift was compared for Ce. Measured with Y alone, in other stacks: −0.14 V for 0.1 nm of its oxide, and −0.22 V for 0.7 nm (Zheng et al., IEEE Transactions on Electron Devices, 2022).", "limits": "There is no silicon channel, gate metal or fixed charge, and the layer was put at the interface by hand. The potentials have no explicit long-range electrostatics. PET-MAD's energies favour large dipoles more than r²SCAN's do, so it probably exaggerates differences between layers. The slab's free faces can set its gap. The melt's height is fixed by an assumed volume for each oxide, which the added thickness mostly repeats.", "note": "This is one small glass. Its step scatters from glass to glass by 0.6 to 1.2 V, depending on the layer, so only the mean of many is a prediction. A state's shares are as the DFT code divides it among the atoms, and another division would give other shares.", "zero_of_the_shifts": "The blank only adds HfO₂ to HfO₂, which should shift nothing, yet its vacuum step lies 0.26 ± 0.05 V from that of the stack with no layer, for an unknown cause. So the zero of these shifts is unsure by about that much, and those from the blank were mostly more negative than the measured ones.", "threshold_shift_of_all_cells_V": {"mean": -0.413, "standard_error": 0.062, "cells": 125, "mean_from_the_stack_with_no_layer": -0.145}, "r2SCAN": {"vacuum_step_hafnia_less_silica_eV": -1.967, "slab_gap_eV": 1.622, "highest_filled_state_shares": {"Si": 0.0, "O": 0.94, "Hf": 0.03, "Ce": 0.01, "Y": 0.01}, "lowest_empty_state_shares": {"Si": 0.0, "O": 0.04, "Hf": 0.0, "Ce": 0.96, "Y": 0.0}, "threshold_shift_V": 0.035, "largest_force_left_eV_per_angstrom": 0.073, "dopants": {"Ce": {"effective_coordination_number": 4.41, "oxygen_bond_angstrom": 2.199, "share_of_its_oxygens_on_Si": 0.5, "share_of_its_oxygens_on_Hf": 0.38}, "Y": {"effective_coordination_number": 5.88, "oxygen_bond_angstrom": 2.281, "share_of_its_oxygens_on_Si": 0.36, "share_of_its_oxygens_on_Hf": 0.73}}, "Si_O_Si_bridges": 42, "oxygens_on_one_Si": 13, "O_O_bonds": 0}, "structure_from_the_learned_potentials": {"cell_angstrom": [10.5, 10.5, 29.0], "elements": "Si O O O O Si Si O O O Si O Si O O Si Si O Si Si O O O O O O O Si O O Si O O O O O O O Si O Si Si O O Si O Si O O O O Si O O O O Si O O O Si O O Si O O Si O O Si Si Si O Hf Hf O O O O O O O O Hf O Hf O O O O O Hf O Hf O Hf O O O O O Hf Hf O O Hf Hf O O O O O Hf Hf O O O O Hf Hf O O O O Hf Hf O O O O Hf Hf O O Hf Hf O Hf Hf O O O Hf O Ce Ce O Ce O O O Ce O O Y O O Y O Y O O O O O Y", "tags": "0000010110110111001010101011001011000011011001010110110111100001101001002212221211111122212121211221211122121112221111221221121112222221122122111111111111111111111111", "positions_angstrom": [[2.89, 8.423, 5.618], [7.888, 6.806, 5.966], [8.286, 2.009, 6.945], [9.665, 8.575, 5.47], [4.387, 8.602, 5.043], [7.448, 1.186, 10.411], [6.776, 9.222, 8.5], [4.171, 3.666, 9.4], [2.234, 3.386, 13.172], [8.072, 8.752, 7.636], [9.348, 0.173, 12.149], [9.87, 4.821, 10.659], [1.938, 3.24, 6.685], [7.297, 0.109, 9.211], [9.371, 6.637, 12.948], [8.954, 5.837, 9.786], [1.843, 8.073, 8.159], [3.144, 2.26, 6.206], [9.93, 7.691, 11.844], [1.388, 6.0, 6.16], [6.164, 2.172, 10.377], [4.971, 0.527, 5.453], [1.315, 2.537, 16.398], [1.742, 9.541, 5.261], [7.419, 5.7, 10.305], [8.966, 5.626, 8.155], [9.476, 7.356, 10.324], [7.706, 0.521, 16.149], [0.643, 9.047, 7.618], [0.4, 2.81, 6.381], [10.298, 1.518, 9.988], [2.182, 4.626, 5.922], [3.834, 7.835, 11.462], [4.582, 4.81, 12.599], [7.006, 9.18, 5.208], [5.868, 2.868, 5.897], [1.496, 6.551, 7.692], [10.315, 5.756, 5.863], [2.337, 8.493, 11.259], [6.058, 8.397, 9.731], [8.16, 8.385, 6.042], [5.341, 8.553, 11.207], [8.128, 3.78, 12.82], [10.125, 0.452, 5.99], [8.85, 5.644, 6.531], [0.956, 2.523, 10.468], [0.329, 9.528, 6.08], [2.043, 8.291, 9.7], [4.987, 1.571, 7.957], [8.797, 2.152, 10.292], [2.498, 5.932, 13.426], [9.874, 1.693, 6.962], [10.222, 0.082, 10.756], [4.97, 10.155, 11.408], [2.157, 7.042, 5.183], [2.405, 10.041, 11.691], [3.636, 0.619, 11.735], [2.408, 4.532, 10.927], [9.346, 9.081, 12.617], [5.635, 9.435, 7.373], [4.702, 1.822, 6.364], [6.578, 3.609, 8.259], [3.113, 8.473, 7.235], [2.958, 4.659, 12.462], [7.747, 0.402, 11.81], [1.97, 3.516, 8.27], [2.586, 3.224, 9.875], [10.328, 1.296, 8.447], [8.047, 4.34, 6.067], [5.417, 2.756, 9.026], [7.188, 3.207, 6.789], [5.518, 9.542, 5.76], [3.476, 2.092, 22.129], [10.475, 0.622, 23.522], [1.768, 7.622, 18.267], [6.971, 2.092, 22.134], [5.22, 4.579, 23.899], [5.226, 7.02, 23.95], [3.474, 3.191, 18.286], [5.227, 9.829, 23.896], [0.342, 6.335, 18.846], [9.424, 7.211, 15.761], [8.804, 8.619, 20.23], [3.53, 9.979, 19.829], [5.224, 3.332, 20.372], [10.16, 4.734, 19.82], [10.472, 4.62, 21.942], [10.47, 7.343, 22.137], [10.48, 9.871, 21.938], [3.323, 8.741, 14.371], [1.728, 9.826, 23.893], [4.624, 10.307, 14.802], [3.473, 4.62, 21.944], [5.09, 7.374, 18.58], [10.473, 2.094, 22.136], [6.967, 4.354, 19.781], [0.118, 8.914, 18.127], [3.474, 7.341, 22.14], [8.721, 4.579, 23.898], [1.061, 7.81, 12.03], [6.978, 7.339, 22.131], [1.646, 2.463, 18.381], [6.358, 4.797, 16.179], [3.717, 0.828, 16.208], [1.728, 1.768, 23.946], [3.476, 0.622, 23.521], [3.692, 4.559, 19.819], [8.719, 7.024, 23.957], [3.558, 8.785, 18.187], [6.461, 3.691, 17.959], [8.818, 0.592, 19.703], [3.48, 9.866, 21.939], [6.974, 5.873, 23.526], [8.722, 3.209, 22.424], [5.12, 8.649, 20.31], [8.684, 3.405, 20.372], [8.398, 5.716, 19.315], [8.341, 9.683, 15.588], [6.972, 0.624, 23.525], [8.723, 8.459, 22.422], [4.925, 3.494, 15.69], [1.721, 4.576, 23.898], [8.727, 9.832, 23.89], [5.483, 5.792, 19.741], [9.774, 3.396, 16.224], [1.723, 8.457, 22.422], [10.372, 3.514, 18.227], [1.773, 8.694, 20.264], [8.703, 1.803, 15.997], [5.221, 1.772, 23.952], [5.222, 3.212, 22.424], [5.226, 8.457, 22.423], [1.717, 7.018, 23.952], [6.974, 9.869, 21.941], [10.469, 5.872, 23.528], [7.095, 10.023, 19.579], [1.689, 3.727, 20.154], [1.724, 3.21, 22.422], [3.47, 5.871, 23.529], [6.89, 8.356, 18.367], [8.721, 1.772, 23.951], [6.975, 4.617, 21.943], [10.38, 9.949, 19.833], [5.341, 6.382, 16.814], [10.2, 3.578, 12.397], [6.742, 5.158, 12.208], [5.154, 0.569, 19.379], [0.615, 6.569, 14.732], [5.802, 8.648, 14.913], [3.302, 1.825, 10.72], [8.349, 4.736, 16.414], [4.434, 7.058, 14.307], [6.556, 5.952, 14.4], [3.883, 1.036, 13.327], [8.93, 7.43, 18.022], [6.264, 0.887, 15.434], [1.853, 6.975, 16.357], [5.317, 1.856, 17.493], [9.952, 1.397, 12.988], [3.04, 2.618, 15.01], [6.211, 7.766, 12.336], [1.744, 0.701, 19.324], [3.169, 6.28, 18.94], [0.042, 4.397, 14.631], [7.16, 0.484, 17.71], [7.856, 8.031, 14.313]]}, "structure_after_r2SCAN": {"cell_angstrom": [10.5, 10.5, 29.0], "elements": "Si O O O O Si Si O O O Si O Si O O Si Si O Si Si O O O O O O O Si O O Si O O O O O O O Si O Si Si O O Si O Si O O O O Si O O O O Si O O O Si O O Si O O Si O O Si Si Si O Hf Hf O O O O O O O O Hf O Hf O O O O O Hf O Hf O Hf O O O O O Hf Hf O O Hf Hf O O O O O Hf Hf O O O O Hf Hf O O O O Hf Hf O O O O Hf Hf O O Hf Hf O Hf Hf O O O Hf O Ce Ce O Ce O O O Ce O O Y O O Y O Y O O O O O Y", "tags": "0000010110110111001010101011001011000011011001010110110111100001101001002212221211111122212121211221211122121112221111221221121112222221122122111111111111111111111111", "positions_angstrom": [[2.89, 8.423, 5.618], [7.888, 6.806, 5.966], [8.286, 2.009, 6.945], [9.665, 8.575, 5.47], [4.387, 8.602, 5.043], [7.422, 1.199, 10.407], [6.776, 9.222, 8.5], [4.184, 3.7, 9.386], [2.177, 3.378, 13.025], [8.072, 8.752, 7.636], [9.304, 0.19, 12.153], [9.821, 4.857, 10.611], [1.938, 3.24, 6.685], [7.275, 0.113, 9.222], [9.313, 6.637, 12.795], [8.929, 5.895, 9.75], [1.843, 8.073, 8.159], [3.144, 2.26, 6.206], [9.891, 7.739, 11.753], [1.388, 6.0, 6.16], [6.144, 2.2, 10.379], [4.971, 0.527, 5.453], [1.198, 2.355, 16.086], [1.742, 9.541, 5.261], [7.389, 5.791, 10.257], [8.966, 5.626, 8.155], [9.472, 7.414, 10.229], [7.618, 0.426, 15.877], [0.643, 9.047, 7.618], [0.4, 2.81, 6.381], [10.265, 1.516, 9.979], [2.182, 4.626, 5.922], [3.807, 7.823, 11.398], [4.5, 4.821, 12.493], [7.006, 9.18, 5.208], [5.868, 2.868, 5.897], [1.496, 6.551, 7.692], [10.315, 5.756, 5.863], [2.313, 8.49, 11.239], [6.056, 8.37, 9.702], [8.16, 8.385, 6.042], [5.302, 8.548, 11.146], [8.098, 3.747, 12.756], [10.125, 0.452, 5.99], [8.85, 5.644, 6.531], [0.917, 2.524, 10.464], [0.329, 9.528, 6.08], [1.998, 8.256, 9.699], [4.987, 1.571, 7.957], [8.77, 2.166, 10.277], [2.392, 5.931, 13.257], [9.874, 1.693, 6.962], [10.167, 0.091, 10.754], [4.928, 10.157, 11.286], [2.157, 7.042, 5.183], [2.358, 10.056, 11.586], [3.597, 0.613, 11.609], [2.35, 4.567, 10.812], [9.282, 9.082, 12.549], [5.635, 9.435, 7.373], [4.702, 1.822, 6.364], [6.578, 3.609, 8.259], [3.113, 8.473, 7.235], [2.891, 4.661, 12.338], [7.706, 0.45, 11.826], [1.97, 3.516, 8.27], [2.589, 3.238, 9.818], [10.328, 1.296, 8.447], [8.047, 4.34, 6.067], [5.409, 2.764, 9.007], [7.188, 3.207, 6.789], [5.518, 9.542, 5.76], [3.398, 1.82, 21.764], [10.397, 0.35, 23.157], [1.7, 7.396, 17.945], [6.893, 1.819, 21.769], [5.142, 4.307, 23.534], [5.148, 6.748, 23.585], [3.367, 3.018, 17.897], [5.149, 9.556, 23.53], [0.286, 6.046, 18.415], [9.342, 7.139, 15.531], [8.734, 8.38, 19.87], [3.452, 9.752, 19.481], [5.151, 3.081, 19.986], [10.086, 4.501, 19.491], [10.394, 4.348, 21.577], [10.392, 7.071, 21.772], [10.403, 9.599, 21.573], [3.273, 8.693, 14.071], [1.65, 9.554, 23.528], [4.548, 10.211, 14.621], [3.395, 4.348, 21.579], [5.006, 7.159, 18.261], [10.395, 1.822, 21.771], [6.908, 4.151, 19.456], [0.053, 8.671, 17.792], [3.396, 7.069, 21.774], [8.643, 4.307, 23.533], [1.013, 7.847, 12.013], [6.9, 7.067, 21.766], [1.565, 2.234, 18.052], [6.336, 4.624, 15.873], [3.639, 0.693, 16.029], [1.65, 1.495, 23.581], [3.398, 0.349, 23.156], [3.621, 4.335, 19.467], [8.642, 6.752, 23.592], [3.492, 8.567, 17.847], [6.424, 3.518, 17.628], [8.754, 0.348, 19.362], [3.402, 9.594, 21.574], [6.896, 5.601, 23.161], [8.644, 2.937, 22.059], [5.034, 8.403, 19.965], [8.611, 3.155, 20.008], [8.345, 5.518, 19.096], [8.3, 9.638, 15.272], [6.895, 0.352, 23.16], [8.645, 8.187, 22.057], [4.9, 3.36, 15.377], [1.643, 4.304, 23.533], [8.65, 9.56, 23.525], [5.403, 5.565, 19.406], [9.71, 3.272, 15.953], [1.645, 8.185, 22.057], [10.292, 3.271, 17.926], [1.7, 8.434, 19.908], [8.569, 1.739, 15.768], [5.143, 1.5, 23.587], [5.145, 2.939, 22.059], [5.149, 8.185, 22.058], [1.639, 6.746, 23.587], [6.896, 9.597, 21.576], [10.391, 5.6, 23.162], [7.025, 9.783, 19.247], [1.623, 3.465, 19.813], [1.646, 2.937, 22.057], [3.393, 5.599, 23.164], [6.807, 8.13, 18.028], [8.644, 1.5, 23.586], [6.897, 4.345, 21.578], [10.32, 9.723, 19.477], [5.226, 6.149, 16.498], [10.202, 3.565, 12.287], [6.676, 5.019, 12.059], [5.072, 0.341, 19.093], [0.528, 6.56, 14.5], [5.677, 8.528, 14.907], [3.27, 1.815, 10.593], [8.339, 4.663, 16.221], [4.342, 6.973, 14.226], [6.519, 5.857, 14.169], [3.84, 1.028, 13.189], [8.851, 7.185, 17.754], [6.188, 0.8, 15.155], [1.946, 6.87, 16.012], [5.252, 1.707, 17.277], [9.938, 1.402, 12.984], [2.987, 2.518, 14.811], [6.163, 7.812, 12.302], [1.668, 0.461, 18.99], [3.096, 6.063, 18.623], [0.008, 4.374, 14.425], [7.059, 0.304, 17.424], [7.737, 7.95, 14.117]]}, "run_times": ["melt and quench of 2 cells with the learned potential PET-MAD, 64 runs (166 atoms): 2,122 to 6,489 s each on 4 vCPUs (AMD EPYC, Intel Xeon).", "r²SCAN relaxation, 128 runs (166 atoms): 437 to 18,633 s each on 16 vCPUs (AMD EPYC, Intel Xeon).", "HSE06 single point, 4 runs (166 atoms): 492 to 839 s each on 16 vCPUs (AMD EPYC)."]}